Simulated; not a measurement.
{"formula": "CaPd2Bi2", "space_group": "P2_1/m", "property": "relaxed structure and formation energy", "method": {"name": "r²SCAN", "program": "dft", "known_error": "On compounds other than oxides and halides in our tests, it missed measured formation enthalpies by 0.06 eV per atom and volumes by 1.6% on average. Its competing phases and elements may have used any of our builds. Put on one zero, their energies agreed within 0.13 meV per atom in nine of ten, but about one magnetic run in fifty ended in another state."}, "notes": ["A learned potential took the relaxation's first steps, and DFT finished it. No distortion of lower symmetry was looked for, except any that an order of spins or orbitals brings, so the crystal may be unstable against one.", "The hull is built from a list of measured and predicted phases of these elements, in the same method. Most of those were relaxed by a learned potential and then loosely by DFT, which in a few left the potential's cell as it was.", "In our tests the cohesive energies of 22 transition metals missed by 0.4 eV per atom on average, and a compound carries its elements' errors in proportion.", "Without spin–orbit coupling, which lowers free atoms of Tl, Pb, Bi and Po, the cohesive energy is too high.", "The states at the Fermi level are averaged over about 0.1 eV.", "A label such as Pd1 counts that element's sites, in the structure's order.", "The formation energy is relative to fcc Ca, fcc Pd (ferromagnetic in r²SCAN, unlike the real metal; the moments lower that metal by about 10 meV per Pd atom) and rhombohedral Bi."], "caution": "Some of these results are doubtful; see the notes after them.", "structure": {"cell": {"a": 5.141, "b": 4.648, "c": 10.676, "beta": 103.3}, "sites": [["Ca", "2e", 0.3231, 0.25, 0.2201], ["Pd", "2e", 0.3183, 0.25, 0.6305], ["Pd", "2e", 0.8291, 0.25, 0.9988], ["Bi", "2e", 0.2665, 0.25, 0.8789], ["Bi", "2e", 0.763, 0.25, 0.5227]], "relaxed_in": "r²SCAN", "before_relaxation": {"source": "a guess, made by putting other elements into another crystal's structure, and relaxing or resizing it with learned potentials", "space_group": "P2_1/m", "cell": {"a": 5.104, "b": 4.649, "c": 10.441, "beta": 92.56}, "sites": [["Ca", "2e", 0.1859, 0.25, 0.2381], ["Pd", "2e", 0.2615, 0.25, 0.6334], ["Pd", "2e", 0.8386, 0.25, 0.9921], ["Bi", "2e", 0.3279, 0.25, 0.8903], ["Bi", "2e", 0.7525, 0.25, 0.5131]]}}, "values": {"formation_energy_eV_per_atom": -0.551, "energy_above_hull_meV_per_atom": 60, "cohesive_energy_eV_per_atom": 3.52, "band_gap_eV": 0.0, "states_at_fermi_level_per_eV_per_atom": 0.47, "unenhanced_sommerfeld_coefficient_mJ_per_K2_per_mol_of_atoms": 1.1, "density_g_per_cm3": 8.98, "volume_Å3_per_atom": 24.82, "magnetic_order": "none", "formation_energy_with_spin_orbit_eV_per_atom": -0.51, "band_gap_with_spin_orbit_eV": 0.0, "states_at_fermi_level_with_spin_orbit_per_eV_per_atom": 0.45, "dimensions_of_bonding": 3, "is_polar": false, "nearest_neighbours_Å": {"Pd–Bi": 2.73, "Ca–Pd": 3.04}, "neighbours": {"Ca": "5 Pd (1 at 3.04, 2 at 3.16 and 2 at 3.26 Å) and 8 Bi at 3.46 to 3.77 Å", "Pd1": "5 Bi (1 at 2.73, 1 at 2.79 and 3 at 2.82 Å) and 2 Ca at 3.16 Å", "Pd2": "4 Bi (2 at 2.76, 1 at 2.83 and 1 at 2.88 Å), 2 Pd at 2.91 Å and 3 Ca (1 at 3.04 and 2 at 3.26 Å)", "Bi1": "5 Pd at 2.73 to 2.88 Å and 5 Ca (2 at 3.46, 1 at 3.59 and 2 at 3.77 Å)", "Bi2": "4 Pd (1 at 2.79 and 3 at 2.82 Å), 4 Bi (2 at 3.48 and 2 at 3.51 Å) and 3 Ca (1 at 3.49 and 2 at 3.70 Å)"}, "lowest_mixture_of_other_formulas": [{"formula": "CaPdBi", "space_group": "Pnma", "share_of_atoms": 0.6, "formation_energy_eV_per_atom": -0.82, "structure_is_from": "the Materials Project"}, {"formula": "PdBi", "space_group": "P6_3/mmc", "share_of_atoms": 0.4, "formation_energy_eV_per_atom": -0.298, "structure_is_from": "the Materials Project"}], "energy_above_that_mixture_meV_per_atom": 60}, "measured": ["Measured on CaPd2Bi2 (CaBe2Ge2 type, P4/nmm): band gap 0 eV (a metal, no gap)."], "notes_on_the_results": {"notes": ["The values with spin–orbit coupling rest on a further run, with no atom moved. All the others leave it out. In our tests on four compounds of Pb, formation energies lay 0.12 eV per atom below measured enthalpies on average without the coupling, and 0.03 below with it. The coupling's change in the states at the Fermi level is only rough, above all near a band's edge, since its tetrahedra aren't corrected for the bands' curvature.", "The crystal's relaxation moved far from the starting structure.", "Another structure of this formula, one built by analogy with a form of SrPd₂Bi₂, in space group P2_1/m too but with its atoms arranged differently, lies 6 meV per atom above the crystal.", "No lower state came from starting with parallel spins."]}, "run_times": {"relaxation_and_ground_state": ["The learned potential PET-MAD, first guess at the structure, which DFT may not use (10 atoms): 14 s on 4 vCPUs (AMD EPYC).", "r²SCAN single point, 2 runs (10 atoms): 12 s (140 k-points, light settings) and 15 s (40 k-points, spin-polarised) on 4 vCPUs (AMD EPYC).", "r²SCAN single point, 3 runs (10 atoms): from 7 s (140 k-points, spin-polarised, light settings) to 31 s (396 k-points) on 16 vCPUs (AMD EPYC), summing to 47 s.", "r²SCAN relaxation, 2 runs (10 atoms, 144 k-points): 11 s (2 steps) and 28 s (11 steps) on 16 vCPUs (AMD EPYC).", "r²SCAN single point with band energies (10 atoms, 180 k-points, bands at 260 k-points): 16 s on 16 vCPUs (AMD EPYC).", "r²SCAN single point with density of states (10 atoms, 80 k-points, 640-point k-mesh for the density of states): 15 s on 16 vCPUs (AMD EPYC).", "r²SCAN+SOC single point with density of states (10 atoms, 80 k-points, 640-point k-mesh for the density of states): 48 s on 16 vCPUs (AMD EPYC).", "Together these used 47 vCPU-minutes."]}}